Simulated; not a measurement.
{"formula": "CoNi2Pt6", "space_group": "P-1", "property": "plasma frequency and Fermi velocity", "method": {"name": "r²SCAN", "program": "The DFT code and BoltzTraP2 26.3.1", "known_error": "In our tests on 28 metals, its plasma frequencies missed the measured ones by 13% in the median and were mostly too high, most of all in the magnets Fe and FeSn, at 1.7 and 2.6 times the measured."}, "notes": ["BoltzTraP2 interpolated the bands from 15319 irreducible k-points. The sums over the Fermi surface are at 300 K, without spin–orbit coupling. The plasma frequency is Drude's, unscreened. All electrons are taken to have one mean free path λ, which isn't calculated. Correlations that make electrons heavier are left out.", "These are the figures of the magnetic order that is given, and can change much with that order.", "The remaining notes are on the crystal's structure and ground state.", "r²SCAN puts the magnetic metals Cr, Fe and Co too low in energy beside many of their compounds, so one that has been made can seem unstable, most of all where that element is among its competing phases.", "r²SCAN can give a metal moments that are too large, or that the real one lacks, and can choose the wrong order."], "caution": "The crystal's structure or ground state is in some doubt; see the notes after the results.", "structure": {"cell": {"a": 4.669, "b": 4.708, "c": 6.073, "alpha": 82.85, "beta": 75.01, "gamma": 79.23}, "sites": [["Co", "1a", 0, 0, 0], ["Ni", "2i", 0.1116, 0.2265, 0.5545], ["Pt", "2i", 0.2156, 0.4546, 0.1179], ["Pt", "2i", 0.3203, 0.6797, 0.6641], ["Pt", "2i", 0.4406, 0.8936, 0.227]], "relaxed_in": "r²SCAN", "starting_structure": "a calculated one from the Alexandria database"}, "values": {"plasma_frequency_eV": 4.51, "rms_fermi_velocity_1e5_m_per_s": 3.42, "resistivity_times_mean_free_path_1e-16_ohm_m2": 10.0, "lowest_plasma_frequency_eV": 4.16, "highest_plasma_frequency_eV": 4.86, "resistivity_times_mean_free_path_along_best_axis_1e-16_ohm_m2": 9.09, "resistivity_times_mean_free_path_along_worst_axis_1e-16_ohm_m2": 11.3, "spin_polarisation_of_current_percent": 25}, "ground_state": {"method": "r²SCAN", "program": "dft", "energy_above_hull_meV_per_atom": 45, "magnetic_order": "ferromagnetic"}, "notes_on_the_results": {"notes": ["The plasma frequency is 4.86 eV at 12° from [1−1−1], 4.49 at 16° from [01−1] and 4.16 at 21° from [111], with a root mean square of 4.51.", "The resistivity times λ is 9.09 × 10⁻¹⁶ Ω m² at 15° from [1−1−1], 9.92 at 21° from [01−1] and 11.3 at 20° from [111], with a harmonic mean of 10.0.", "The mean plasma frequency is 3.57 eV for the majority spin and 2.76 eV for the minority spin, which add in squares. In these sums the two spins have 0.24 and 0.70 states per eV and atom, with root-mean-square velocities of 5.39 and 2.42 × 10⁵ m/s. With one relaxation time, the current's spin polarisation is 25%, in favour of the majority spin.", "The remaining notes are on the crystal's structure and ground state.", "The crystal lies 45 meV per atom above another structure of this formula, one built by analogy with a form of Fe₂CoPt₆, in space group Fmmm."]}, "run_times": {"this_property": ["r²SCAN single point with band energies, 63 runs (9 atoms, 756 k-points, spin-polarised): from 43 s (bands at 320 k-points) to 3.5 min (bands at 443 k-points) on 16 vCPUs, summing to 92 min.", "BoltzTraP2, band interpolation and Boltzmann transport, 3 runs (9 atoms): from 28 s (18 bands, 302 irreducible k-points) to 79 s (19 bands, 2,404 irreducible k-points) on 4 vCPUs (AMD EPYC), summing to 2.3 min.", "BoltzTraP2, band interpolation and Boltzmann transport, 2 runs (9 atoms, 19 bands): 2.0 min (7,086 irreducible k-points) and 14 min (15,319 irreducible k-points) on 32 vCPUs (Intel Xeon).", "Together these used 33 vCPU-hours."]}}